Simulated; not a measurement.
{"formula": "MoO3", "space_group": "R3c", "property": "surface energy and band edges", "of": {"face": "(0 2 -2 1)", "terminations": ["O, with O at 0.64 Å, Mo at 0.94 Å, O at 1.12 Å and O at 1.77 Å beneath it as cut", "O, with O at 1.12 Å and Mo at 1.63 Å beneath it as cut"]}, "method": {"name": "r²SCAN on a slab", "program": "dft"}, "notes": ["The cut isn't flat, but goes round some atoms.", "The cut breaks 10.4 Mo–O (2.14 Å) bonds per nm², for the two new faces together.", "The slab's two sides differ, so its energy and stress are their means, and any pair of numbers is in the order of the terminations.", "The slab is bare and stoichiometric. A learned potential (PET-OMat) chose its cut.", "The remaining notes are on the crystal's structure and ground state.", "The gap in r²SCAN is typically 20 to 30% too narrow, by our tests."], "caution": "Some of these results are doubtful; see the notes after them.", "structure": {"cell": {"a": 5.266, "c": 13.459}, "sites": [["Mo", "6a", 0, 0, 0], ["O", "18b", 0.0002, 0.4286, 0.2747]], "relaxed_in": "r²SCAN", "starting_structure": "a calculated one from the Alexandria database", "slab": {"atoms": 64, "thickness_A": 18.0, "surface_cell": {"a": 5.27, "b": 9.47, "gamma": 106.2}}}, "values": {"mean_surface_energy_J_per_m2": null, "ionisation_energy_eV": null, "electron_affinity_eV": null}, "ground_state": {"method": "r²SCAN", "program": "dft", "energy_above_hull_meV_per_atom": 14, "magnetic_order": "none"}, "notes_on_the_results": {"notes": ["As cut, the slab has an electric field inside, from a polar cut or from charge that passes between its sides, and it wasn't relaxed. Another termination of this face needn't have one. Such a field tilts a slab's levels, and makes its energy depend on its thickness. So its figures are unreliable, and none is given as a value.", "The remaining notes are on the crystal's structure and ground state.", "The crystal's relaxation began in space group Cc with 8 atoms in the primitive cell, and ended within 0.03 Å of the higher symmetry of space group R3c.", "The crystal lies 14 meV per atom above another structure of this formula, one from the Materials Project in space group P2_1/c."], "on_the_method": {"known_error": "None applies, since it gives no value."}}, "run_times": {"this_property": ["The learned potential PET-OMat, first guess at the structure, which DFT may not use (8 atoms): 9 s on 4 vCPUs (Intel Xeon).", "The learned potential PET-OMat, screening and relaxations of candidate slabs, 5 runs (at most 128 atoms): from 1.8 min (1 face) to 10 min (12 faces) on 16 vCPUs, summing to 22 min.", "r²SCAN single point, 19 runs: from 20 s (48 atoms, 12 k-points, cell with vacuum) to 4.9 min (80 atoms, 60 k-points, cell with vacuum) on 16 vCPUs (AMD EPYC), summing to 31 min.", "r²SCAN single point, 10 runs: from 11 s (8 atoms, 132 k-points) to 43 s (32 atoms, 12 k-points, cell with vacuum) on 4 vCPUs (AMD EPYC), summing to 3.8 min.", "r²SCAN relaxation in a fixed cell, 4 runs (9 k-points, cell with vacuum): from 18 s (32 atoms, 8 steps) to 47 s (48 atoms, 8 steps) on 16 vCPUs, summing to 2.1 min.", "r²SCAN single point with band energies, 2 runs (48 atoms, 12 k-points, bands at 29 k-points, cell with vacuum): 48 to 56 s each on 16 vCPUs (AMD EPYC).", "r²SCAN single point with band energies, 2 runs (8 atoms, bands at 1 k-point): 6 s (4×4×4 k-mesh) and 7 s (100 k-points) on 4 vCPUs (AMD EPYC).", "HSE06 single point with band energies (8 atoms, 100 k-points, bands at 8 k-points): 22 s on 16 vCPUs (AMD EPYC).", "HSE06 single point, 2 runs (32 atoms, 6 k-points, cell with vacuum): 37 to 39 s each on 16 vCPUs (AMD EPYC).", "Together these used 16 vCPU-hours.", "These runs were for 8 cuts of its faces together."]}}